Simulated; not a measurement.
{"formula": "BaSm2Ti4O12", "space_group": "Pm", "property": "the electronic and static permittivities, Born charges and optical vibrations at Γ", "method": {"name": "the dielectric response, starting from the crystal as relaxed in PBEsol", "program": "Our DFT code and perhaps", "run_in": "PBEsol", "as_run": ["Our DFT code calculated the response to a field by perturbation theory in PBEsol, for the relaxed crystal."], "by_quantity": ["birefringence: PBEsol, of the electrons alone, at long wavelengths; in size", "refractive index: PBEsol, of the electrons alone, at long wavelengths"], "in_general": "Perturbation theory gives the electronic permittivity and, except in most magnets, the Born charges. Where it can't take the ground state's functional, another stands in. Harmonic vibrations give the ions' part. Against measurements, r²SCAN's electronic permittivity was typically 5% off (HSE06's 2%), at worst 31% high or 66% low, and the top frequency 3%. Across 120 crystals, r²SCAN's static permittivity was typically 4% off below 20, and 21% above. Our DFT code gives the electrons' response and force constants. A repeat uses VASP. Our own scripts take slopes where runs give only forces or Berry phases, impose symmetry and sum rules, find the modes, and apply Gonze and Lee's formulas.", "caveats": ["The real crystal is orthorhombic, with some Ba and some vacancies on the Sm sites at random. This is an ordered model of it.", "Our PAW files hold the 4f electrons of Sm in the core, as those of a trivalent ion, so its 4f moments and levels are left out unless a method treats that shell by name."]}, "values": {"electronic_permittivity": 6.11, "static_permittivity": null, "refractive_index": 2.472, "birefringence": 0.071, "lowest_optical_vibration_at_Γ_in_cm⁻¹": null, "highest_vibration_at_Γ_without_the_longitudinal_shift_in_cm⁻¹": null, "highest_vibration_at_Γ_with_the_longitudinal_shift_in_cm⁻¹": null}, "structure": {"cell": {"a": 12.135, "b": 7.588, "c": 22.315, "beta": 90.35}, "sites": [["Ba", "1a", 0.0008, 0, -0.0014], ["Ba", "1a", 0.1031, 0, 0.2686], ["Ba", "1a", 0.2981, 0, 0.6431], ["Ba", "1a", 0.6158, 0, 0.1525], ["Ba", "1a", 0.8031, 0, 0.76], ["Ba", "1b", 0.1162, 0.5, 0.2542], ["Ba", "1b", 0.3038, 0.5, 0.6315], ["Ba", "1b", 0.5984, 0.5, 0.1352], ["Ba", "1b", 0.7977, 0.5, 0.7486], ["Sm", "1a", 0.1146, 0, 0.8241], ["Sm", "1a", 0.2022, 0, 0.4539], ["Sm", "1a", 0.301, 0, 0.0727], ["Sm", "1a", 0.4001, 0, 0.9052], ["Sm", "1a", 0.5137, 0, 0.4044], ["Sm", "1a", 0.5993, 0, 0.5696], ["Sm", "1a", 0.709, 0, 0.956], ["Sm", "1a", 0.7867, 0, 0.3218], ["Sm", "1a", 0.8998, 0, 0.4991], ["Sm", "1b", 0.0125, 0.5, 0.9944], ["Sm", "1b", 0.0999, 0.5, 0.8253], ["Sm", "1b", 0.2092, 0.5, 0.4404], ["Sm", "1b", 0.2881, 0.5, 0.0758], ["Sm", "1b", 0.4066, 0.5, 0.8941], ["Sm", "1b", 0.612, 0.5, 0.5726], ["Sm", "1b", 0.7062, 0.5, 0.9421], ["Sm", "1b", 0.797, 0.5, 0.3253], ["Sm", "1b", 0.8966, 0.5, 0.4897], ["Ti", "2c", 0.0011, 0.2495, 0.3848], ["Ti", "2c", 0.0404, 0.2494, 0.7084], ["Ti", "2c", 0.0847, 0.251, 0.1165], ["Ti", "2c", 0.1035, 0.2549, 0.5541], ["Ti", "2c", 0.2056, 0.2493, 0.9456], ["Ti", "2c", 0.3079, 0.2485, 0.3427], ["Ti", "2c", 0.3178, 0.2458, 0.783], ["Ti", "2c", 0.3625, 0.2484, 0.1893], ["Ti", "2c", 0.404, 0.2559, 0.5105], ["Ti", "2c", 0.5044, 0.2516, 0.0117], ["Ti", "2c", 0.5407, 0.2494, 0.6862], ["Ti", "2c", 0.5814, 0.254, 0.2874], ["Ti", "2c", 0.6038, 0.2435, 0.8405], ["Ti", "2c", 0.695, 0.2602, 0.4486], ["Ti", "2c", 0.8027, 0.256, 0.0588], ["Ti", "2c", 0.818, 0.2541, 0.6105], ["Ti", "2c", 0.8631, 0.2524, 0.2123], ["Ti", "2c", 0.9023, 0.2502, 0.8815], ["O", "1a", 0.0301, 0, 0.4004], ["O", "1a", 0.0394, 0, 0.7277], ["O", "1a", 0.1027, 0, 0.0975], ["O", "1a", 0.0758, 0, 0.5384], ["O", "1a", 0.2292, 0, 0.9694], ["O", "1a", 0.2668, 0, 0.35], ["O", "1a", 0.2932, 0, 0.7704], ["O", "1a", 0.3904, 0, 0.1678], ["O", "1a", 0.4362, 0, 0.5012], ["O", "1a", 0.4609, 0, 1.0064], ["O", "1a", 0.5159, 0, 0.6719], ["O", "1a", 0.6131, 0, 0.2736], ["O", "1a", 0.6401, 0, 0.8435], ["O", "1a", 0.6824, 0, 0.4712], ["O", "1a", 0.8144, 0, 0.0514], ["O", "1a", 0.8014, 0, 0.5881], ["O", "1a", 0.8582, 0, 0.2225], ["O", "1a", 0.8716, 0, 0.8886], ["O", "1b", 0.0185, 0.5, 0.7235], ["O", "1b", 0.1129, 0.5, 0.1238], ["O", "1b", 0.1345, 0.5, 0.5535], ["O", "1b", 0.1899, 0.5, 0.9233], ["O", "1b", 0.3125, 0.5, 0.3472], ["O", "1b", 0.3031, 0.5, 0.807], ["O", "1b", 0.359, 0.5, 0.1741], ["O", "1b", 0.3645, 0.5, 0.5099], ["O", "1b", 0.5353, 0.5, -0.0049], ["O", "1b", 0.5413, 0.5, 0.6697], ["O", "1b", 0.6004, 0.5, 0.3028], ["O", "1b", 0.5806, 0.5, 0.8563], ["O", "1b", 0.7303, 0.5, 0.4265], ["O", "1b", 0.7661, 0.5, 0.0482], ["O", "1b", 0.791, 0.5, 0.6243], ["O", "1b", 0.8927, 0.5, 0.2303], ["O", "1b", 0.9393, 0.5, 0.8953], ["O", "1b", 0.9589, 0.5, 0.3892], ["O", "2c", 0.0205, 0.2302, 0.1893], ["O", "2c", 0.0549, 0.2168, 0.9153], ["O", "2c", 0.0741, 0.288, 0.4678], ["O", "2c", 0.1233, 0.2439, 0.6416], ["O", "2c", 0.1426, 0.2938, 0.3554], ["O", "2c", 0.1573, 0.3044, 0.0245], ["O", "2c", 0.1602, 0.2679, 0.7661], ["O", "2c", 0.2437, 0.2346, 0.1312], ["O", "2c", 0.252, 0.1852, 0.8674], ["O", "2c", 0.2542, 0.1962, 0.5407], ["O", "2c", 0.2778, 0.2396, 0.2548], ["O", "2c", 0.3225, 0.2348, 0.4301], ["O", "2c", 0.3616, 0.2882, 0.9647], ["O", "2c", 0.3857, 0.2732, 0.7103], ["O", "2c", 0.436, 0.2799, 0.0835], ["O", "2c", 0.4467, 0.2251, 0.8334], ["O", "2c", 0.4558, 0.2008, 0.3319], ["O", "2c", 0.4632, 0.2581, 0.5874], ["O", "2c", 0.5164, 0.2702, 0.2113], ["O", "2c", 0.5473, 0.2865, 0.4745], ["O", "2c", 0.5778, 0.2133, 0.9281], ["O", "2c", 0.6246, 0.2522, 0.7544], ["O", "2c", 0.6461, 0.2037, 0.0415], ["O", "2c", 0.6586, 0.1926, 0.3695], ["O", "2c", 0.6605, 0.2297, 0.6313], ["O", "2c", 0.7409, 0.2688, 0.2641], ["O", "2c", 0.7452, 0.3123, 0.528], ["O", "2c", 0.7565, 0.3061, 0.856], ["O", "2c", 0.7798, 0.2635, 0.1435], ["O", "2c", 0.8311, 0.2651, 0.9683], ["O", "2c", 0.8574, 0.2139, 0.43], ["O", "2c", 0.8865, 0.2279, 0.6842], ["O", "2c", 0.9331, 0.2233, 0.3112], ["O", "2c", 0.9433, 0.2756, 0.5615], ["O", "2c", 0.9584, 0.2906, 0.0665], ["O", "2c", 0.959, 0.2466, 0.8061]], "relaxed_in": "PBEsol", "starting_structure": "a guess, made by putting Sm into the structure of BaNd2Ti4O12 from the Crystallography Open Database"}, "notes_on_the_results": {"notes": ["Our DFT code calculated the response to a field by perturbation theory in PBEsol, for the relaxed crystal.", "Electronic permittivity ε∞, with the ions held: 6.26 along b, and from 5.91 to 6.17 in the plane of a and c, with a mean of 6.11. Well below the gap and above the vibrations, the mean gives a refractive index of 2.472, and the birefringence is 0.071.", "Born charges in e, as means over directions, with their range over an element's sites: Ba +2.74 to +2.99, Sm +3.85 to +4.18, Ti +5.87 to +6.83, O −3.24 to −2.75.", "The run for the vibrations at Γ was stopped at our time limit, so neither they nor the static permittivity are given."]}, "run_times": {"this_calculation": ["Our DFT code, PBEsol DFPT Γ-point phonons, permittivity and Born charges with their ground state, unfinished (171 atoms, 8 k-points): 15 h on 32 vCPUs (AMD EPYC).", "Our DFT code, PBEsol DFPT permittivity and Born charges with their ground state (171 atoms, 8 k-points, 48-point k-mesh for the field's response in a reduced basis): 2.9 h on 32 vCPUs (Intel Xeon).", "Together these used 572 vCPU-hours."]}}